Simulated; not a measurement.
{"formula": "K2Sr2NpO6", "space_group": "C2/m", "property": "band gap", "method": {"name": "HSE06, without phonons or spin–orbit coupling", "program": "dft", "known_error": "We have no test on such magnets, and in our tests on four magnetic dioxides of actinides HSE06 missed the measured gap by 0.3 eV on average."}, "notes": ["The least direct gap is taken within one spin.", "Spin–orbit coupling, which is left out, splits a partly filled f shell, and may change this gap markedly.", "Coordinates of k are in the reciprocal axes of the conventional cell.", "The remaining notes are on the crystal's structure and ground state.", "A partly filled 5f shell has several states in r²SCAN, and a calculation can end in one that is up to 0.1 eV per atom above the lowest, with another gap and another ranking of the magnetic orders.", "The ground state's moments on neptunium are the spins alone, without the orbital moments that spin–orbit coupling brings. The real moments on neptunium, and their order, may be quite different, or they may vanish.", "r²SCAN puts the filled 5f levels of neptunium too high and the empty ones too low, so the real gap may be much wider than r²SCAN's, as it was by 1.5 to 2 eV in our tests of three dioxides.", "r²SCAN can choose the wrong magnetic order, or give one to a crystal that really has none."], "caution": "The crystal's structure or ground state is in some doubt; see the notes after the results.", "values": {"band_gap_eV": 4.33, "gap_type": "indirect", "valence_top_at": "zone-boundary point k = (0, 0, 0.5)", "conduction_bottom_at": "zone-boundary point k = (0, 1, 0)", "least_direct_gap_eV": 4.36, "least_direct_gap_at": "Γ", "band_gap_with_spin_orbit_eV": null}, "structure": {"cell": {"a": 6.314, "b": 10.595, "c": 6.558, "beta": 107.85}, "sites": [["K", "4g", 0, 0.1675, 0], ["Sr", "4h", 0, 0.3375, 0.5], ["Np", "2c", 0, 0, 0.5], ["O", "4i", 0.2131, 0, 0.3154], ["O", "8j", 0.1949, 0.1457, 0.6787]], "relaxed_in": "r²SCAN", "starting_structure": "a calculated one from the Alexandria database"}, "ground_state": {"method": "r²SCAN", "program": "dft", "energy_above_hull_meV_per_atom": 25, "band_gap_eV": 2.25, "band_gap_with_spin_orbit_eV": 1.92, "magnetic_order": "ferromagnetic", "kind_of_order_is_decided_in_this_method": false}, "notes_on_the_results": {"notes": ["Both edges belong to the majority spin.", "HSE06 with spin–orbit coupling isn't set up here for magnets. The change that the coupling makes in r²SCAN would leave a gap of 4.00 eV, but what it does to this partly filled shell there needn't hold in HSE06.", "The remaining notes are on the crystal's structure and ground state.", "The magnetic order is undecided, since the lowest states are too close to rank with confidence."]}, "run_times": {"this_property": ["HSE06 single point with band energies, 2 runs (11 atoms, 36 k-points, bands at 3 k-points, spin-polarised): 74 s to 2.2 min each on 16 vCPUs.", "PBEsol+U single point, 2 runs (11 atoms, 18 k-points, spin-polarised): 8 to 11 s each on 4 vCPUs.", "PBEsol+U search for the lowest filling of the orbitals (11 atoms, 18 k-points, spin-polarised, light settings): 77 s on 4 vCPUs (Intel Xeon).", "Together these used 61 vCPU-minutes."]}}